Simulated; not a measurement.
{"material": "amorphous B₀.₈Si₀.₂O₁.₆ on SiGe", "family": "amorphous insulators on silicon, germanium and other cubic channels", "design": {"channel": "SiGe", "host": "B", "guest": "Si", "share": 0.2, "nitrogen": 0}, "what": "one periodic stack of amorphous B₀.₈Si₀.₂O₁.₆ and SiGe(001), with two interfaces", "formula": "B44Ge44O104Si55", "method": "A stack is periodic, with two abrupt interfaces on SiGe(001), and has no native oxide, interlayer, hydrogen or fixed charge. The insulator has just enough extra anions to take the electrons of the faces' cut bonds. The channel is an unstrained, ordered cell of eight atoms, and not a random alloy. The insulator was melted and quenched between the faces by the learned potential PET-MAD, with every mass set to 25 u, under restraints that keep the channel whole, its back bonds free of anions, the anions apart and the film unpolarised. Then r²SCAN relaxed it for up to about eight steps at one k-point, with the channel's inner planes held, and lined up the two sides by the potentials at their atoms. The insulator's edges are medians over 6 cells of the glass alone, which PET-MAD quenched and r²SCAN relaxed. They are from PBE0 with 1/ε∞ of exact exchange, in one snapshot of PET-MAD's zero-point and 300 K vibrations. The channel's edges are HSE06's at r²SCAN's lattice, with the valence edge raised as spin–orbit coupling raises r²SCAN's. The code is our DFT code, but for the channel's lattice and spin–orbit shift and the glass's ε∞, which are VASP's.", "check_against_measurements": {"summary": "This method failed its check, against internal photoemission from one group on 12 channels and photoemission from seven groups on silicon. Between channels, a change in the insulator's conduction edge over the channel's valence edge was 0.68 eV off (root mean square), where 0.5 was allowed and predicting no change gives 0.70. A change of insulator was 0.69 eV off for electrons, against 0.64, and 0.87 for holes, against 0.92. Without silica, both were about twice as far off as predicting no change. Against internal photoemission, the conduction edges of insulators other than silica lay 0.5 eV too low on silicon, on average, and 0.5 eV too high on germanium. Barriers for holes were 0.7 eV too high on average, and Al₂O₃'s and HfO₂'s on silicon 0.9 to 2.3 eV too high. Nine of the alloy channels weren't compared, SiGe among them. The channel's gap, which the barrier for electrons subtracts, is unchecked, as are the density, the permittivity and the bonds.", "properties": {}}, "caveats": ["The potential feels no long-range field, and it sets where the ions near the interface end up, and so the interface's dipole. Melting eight pairs again in r²SCAN moved their mean barriers by up to 0.7 eV, and the standard errors leave that out.", "A stack has a gap if r²SCAN gives it over 0.3 eV at its one k-point. The others are averaged in, and the mean is unsound if they are the majority.", "By our own rule, a cell is partly crystallised if its cations' strongest Bragg peak is over half a perfect crystal's. Glassy ones have 0.15 to 0.4 of it, and some lie between.", "The hybrid's gaps of these glasses can miss those of real films by about 2 eV either way. Silica's is 9.9 eV against a measured 8.9 (Afanas'ev and Stesmans, 2000)."], "this_stack": {"electron_barrier_ev": 4.014, "hole_barrier_ev": 5.489, "r2scan_gap_at_one_k_point_ev": 0.981}, "mean_of_all_stacks": {"electron_barrier_ev": 3.948, "hole_barrier_ev": 5.555, "percent_with_a_gap": 70.0}, "partly_crystallised": false, "strongest_bragg_peak_of_the_cations": 0.154, "mean_atom_of_the_channel_faces": {"bonds_to_insulator_anions": 2.0, "bonds_to_insulator_cations": 0.0, "bonds_along_the_face": 0.0, "share_with_under_four_bonds": 0.062}, "largest_force_left_ev_angstrom": 0.126, "quench_ps": 13.8, "structure_from_learned_potential": {"lattice_angstrom": [[11.106, 0.0, 0.0], [0.0, 11.106, 0.0], [0.0, 0.0, 33.404]], "sites_fractional": [["Si", 0.0351, 0.0363, 0.4191], ["Ge", 0.249, 0.2395, 0.4132], ["Si", 0.0236, 0.5042, 0.4097], ["Ge", 0.2229, 0.7311, 0.4162], ["Si", 0.5214, 0.9884, 0.4233], ["Ge", 0.7387, 0.266, 0.4002], ["Si", 0.5111, 0.5722, 0.4353], ["Ge", 0.7371, 0.7199, 0.4107], ["Si", 0.129, 0.3675, 0.3706], ["Ge", 0.3937, 0.1131, 0.3781], ["Si", 0.1189, 0.8839, 0.3762], ["Ge", 0.3837, 0.6209, 0.3784], ["Si", 0.597, 0.3953, 0.3729], ["Ge", 0.8852, 0.1252, 0.3747], ["Si", 0.6219, 0.8688, 0.3748], ["Ge", 0.8827, 0.6147, 0.3709], ["Si", 0.0027, 0.2483, 0.331], ["Ge", 0.252, 0.0011, 0.3346], ["Si", 0.0032, 0.7529, 0.3331], ["Ge", 0.2525, 0.5019, 0.3331], ["Si", 0.504, 0.2464, 0.3331], ["Ge", 0.7481, 0.9987, 0.334], ["Si", 0.4995, 0.7485, 0.3335], ["Ge", 0.7434, 0.4972, 0.3314], ["Si", 0.1223, 0.125, 0.2909], ["Ge", 0.3778, 0.375, 0.2909], ["Si", 0.1223, 0.625, 0.2909], ["Ge", 0.3778, 0.875, 0.2909], ["Si", 0.6223, 0.125, 0.2909], ["Ge", 0.8778, 0.375, 0.2909], ["Si", 0.6223, 0.625, 0.2909], ["Ge", 0.8778, 0.875, 0.2909], ["Si", 0.0027, 0.0, 0.2494], ["Ge", 0.2472, 0.25, 0.2494], ["Si", 0.0027, 0.5, 0.2494], ["Ge", 0.2472, 0.75, 0.2494], ["Si", 0.5027, 0.0, 0.2494], ["Ge", 0.7472, 0.25, 0.2494], ["Si", 0.5027, 0.5, 0.2494], ["Ge", 0.7472, 0.75, 0.2494], ["Si", 0.1223, 0.375, 0.2078], ["Ge", 0.3778, 0.125, 0.2078], ["Si", 0.1223, 0.875, 0.2078], ["Ge", 0.3778, 0.625, 0.2078], ["Si", 0.6223, 0.375, 0.2078], ["Ge", 0.8778, 0.125, 0.2078], ["Si", 0.6223, 0.875, 0.2078], ["Ge", 0.8778, 0.625, 0.2078], ["Si", 0.0027, 0.25, 0.1662], ["Ge", 0.2472, 0.0, 0.1662], ["Si", 0.0027, 0.75, 0.1662], ["Ge", 0.2472, 0.5, 0.1662], ["Si", 0.5027, 0.25, 0.1662], ["Ge", 0.7472, 0.0, 0.1662], ["Si", 0.5027, 0.75, 0.1662], ["Ge", 0.7472, 0.5, 0.1662], ["Si", 0.1223, 0.125, 0.1247], ["Ge", 0.3778, 0.375, 0.1247], ["Si", 0.1223, 0.625, 0.1247], ["Ge", 0.3778, 0.875, 0.1247], ["Si", 0.6223, 0.125, 0.1247], ["Ge", 0.8778, 0.375, 0.1247], ["Si", 0.6223, 0.625, 0.1247], ["Ge", 0.8778, 0.875, 0.1247], ["Si", 0.006, 0.9965, 0.0806], ["Ge", 0.2493, 0.2409, 0.0826], ["Si", 0.0047, 0.4973, 0.085], ["Ge", 0.2442, 0.7529, 0.0837], ["Si", 0.5059, 0.0023, 0.082], ["Ge", 0.7412, 0.2507, 0.0828], ["Si", 0.5076, 0.4998, 0.0844], ["Ge", 0.7525, 0.7461, 0.0814], ["Si", 0.1146, 0.3642, 0.0448], ["Ge", 0.387, 0.1295, 0.0383], ["Si", 0.125, 0.8664, 0.0363], ["Ge", 0.3848, 0.63, 0.0476], ["Si", 0.6151, 0.3757, 0.0399], ["Ge", 0.8752, 0.1268, 0.0436], ["Si", 0.6247, 0.8728, 0.0413], ["Ge", 0.8933, 0.6208, 0.0412], ["Si", 0.9715, 0.2685, 0.002], ["Ge", 0.2861, 0.971, 0.9989], ["Si", 0.0504, 0.6959, 0.9971], ["Ge", 0.2549, 0.4932, 0.0138], ["Si", 0.4606, 0.296, 0.9964], ["Ge", 0.7472, 0.0062, 0.0007], ["Si", 0.4861, 0.7604, 0.003], ["Ge", 0.7718, 0.4792, 0.0026], ["O", 0.1316, 0.1387, 0.4316], ["O", 0.9888, 0.7178, 0.9542], ["Si", 0.794, 0.8726, 0.9218], ["B", 0.7011, 0.0741, 0.8858], ["O", 0.4699, 0.6045, 0.7567], ["O", 0.1814, 0.362, 0.7332], ["O", 0.0722, 0.1208, 0.5819], ["O", 0.7, 0.8949, 0.6035], ["B", 0.2469, 0.1513, 0.517], ["O", 0.7081, 0.13, 0.578], ["O", 0.2116, 0.0109, 0.7599], ["O", 0.4491, 0.0108, 0.7453], ["O", 0.0512, 0.9128, 0.5865], ["O", 0.5712, 0.4824, 0.8449], ["B", 0.3908, 0.5359, 0.7348], ["O", 0.8785, 0.6345, 0.4853], ["B", 0.7845, 0.984, 0.7684], ["B", 0.0929, 0.2277, 0.5629], ["O", 0.5345, 0.6803, 0.8716], ["B", 0.6099, 0.5914, 0.8603], ["O", 0.8367, 0.9456, 0.9617], ["O", 0.2354, 0.9248, 0.8247], ["B", 0.4608, 0.8014, 0.479], ["B", 0.4288, 0.6831, 0.5356], ["B", 0.7107, 0.8431, 0.641], ["O", 0.6168, 0.557, 0.6838], ["O", 0.9087, 0.1823, 0.8996], ["O", 0.3115, 0.3259, 0.4528], ["B", 0.6751, 0.1589, 0.4697], ["O", 0.1127, 0.6151, 0.4186], ["O", 0.9072, 0.0544, 0.6929], ["O", 0.6854, 0.9568, 0.5359], ["O", 0.3685, 0.3815, 0.8356], ["O", 0.6652, 0.9825, 0.7777], ["B", 0.8374, 0.5574, 0.8633], ["B", 0.4645, 0.433, 0.8399], ["O", 0.1268, 0.0929, 0.9001], ["B", 0.2338, 0.6662, 0.6949], ["O", 0.6367, 0.4206, 0.6291], ["O", 0.9112, 0.835, 0.8952], ["B", 0.637, 0.6462, 0.5598], ["O", 0.0853, 0.4168, 0.8479], ["B", 0.4167, 0.713, 0.8758], ["O", 0.7206, 0.7563, 0.9371], ["O", 0.6345, 0.155, 0.9071], ["O", 0.4598, 0.9055, 0.4571], ["O", 0.2904, 0.058, 0.6894], ["O", 0.1831, 0.2368, 0.5342], ["O", 0.6379, 0.1024, 0.978], ["Si", 0.0417, 0.1957, 0.9187], ["O", 0.39, 0.8536, 0.9836], ["B", 0.6168, 0.6796, 0.6831], ["O", 0.8085, 0.4812, 0.6645], ["O", 0.4796, 0.4577, 0.4632], ["O", 0.5128, 0.2536, 0.9531], ["Si", 0.6899, 0.4196, 0.5837], ["O", 0.3224, 0.6246, 0.5297], ["O", 0.5724, 0.7468, 0.7137], ["O", 0.7138, 0.5585, 0.5707], ["O", 0.759, 0.1058, 0.6459], ["Si", 0.9651, 0.3788, 0.8238], ["Si", 0.356, 0.9502, 0.8506], ["O", 0.7041, 0.9551, 0.8957], ["O", 0.1344, 0.7237, 0.8913], ["Si", 0.0381, 0.3433, 0.7357], ["B", 0.689, 0.0779, 0.542], ["Si", 0.2003, 0.6838, 0.5109], ["O", 0.7774, 0.9021, 0.669], ["O", 0.3449, 0.1338, 0.6255], ["B", 0.9154, 0.1176, 0.728], ["B", 0.6736, 0.11, 0.6167], ["O", 0.8206, 0.3545, 0.5832], ["O", 0.1165, 0.6348, 0.7002], ["O", 0.8375, 0.0919, 0.7586], ["B", 0.8585, 0.7548, 0.4826], ["O", 0.7339, 0.2546, 0.4533], ["B", 0.6888, 0.8668, 0.5638], ["B", 0.2115, 0.6259, 0.8918], ["O", 0.4823, 0.6935, 0.4605], ["O", 0.4329, 0.3028, 0.5099], ["O", 0.9795, 0.4491, 0.4524], ["Si", 0.3212, 0.0747, 0.736], ["B", 0.9205, 0.374, 0.5609], ["B", 0.867, 0.1808, 0.8606], ["O", 0.7652, 0.1165, 0.8535], ["O", 0.16, 0.6023, 0.9883], ["O", 0.1013, 0.3257, 0.9125], ["O", 0.9121, 0.441, 0.5269], ["O", 0.6573, 0.7355, 0.6485], ["O", 0.2533, 0.034, 0.9524], ["B", 0.8977, 0.508, 0.6913], ["O", 0.2296, 0.7541, 0.4692], ["B", 0.2979, 0.3308, 0.7411], ["B", 0.5159, 0.7163, 0.749], ["O", 0.0217, 0.7747, 0.742], ["B", 0.2376, 0.8243, 0.6415], ["O", 0.7258, 0.552, 0.9574], ["O", 0.3316, 0.6282, 0.8834], ["B", 0.1264, 0.8169, 0.58], ["Si", 0.9721, 0.5263, 0.4941], ["B", 0.1665, 0.9509, 0.7919], ["B", 0.9717, 0.8587, 0.7669], ["B", 0.6683, 0.6606, 0.9547], ["O", 0.6154, 0.0807, 0.4445], ["B", 0.0432, 0.0146, 0.5641], ["O", 0.9201, 0.8327, 0.5072], ["O", 0.5154, 0.6248, 0.557], ["O", 0.0021, 0.2031, 0.7322], ["O", 0.2994, 0.0687, 0.5004], ["O", 0.9257, 0.24, 0.8309], ["B", 0.5976, 0.1659, 0.9456], ["Si", 0.5258, 0.9471, 0.7806], ["B", 0.4956, 0.2957, 0.5454], ["O", 0.9747, 0.4172, 0.7], ["B", 0.9678, 0.9407, 0.4968], ["O", 0.9071, 0.6222, 0.7071], ["B", 0.8138, 0.0211, 0.6689], ["O", 0.6853, 0.7541, 0.5491], ["Si", 0.9935, 0.7178, 0.9054], ["O", 0.3892, 0.8303, 0.8749], ["O", 0.4505, 0.215, 0.5722], ["O", 0.7288, 0.6142, 0.8657], ["B", 0.4087, 0.3622, 0.4752], ["O", 0.8499, 0.8792, 0.7679], ["O", 0.3551, 0.3931, 0.9864], ["O", 0.0293, 0.1853, 0.9672], ["O", 0.177, 0.7602, 0.6124], ["O", 0.6791, 0.1524, 0.5099], ["O", 0.8524, 0.4616, 0.8387], ["O", 0.2771, 0.9366, 0.631], ["O", 0.3292, 0.0474, 0.8855], ["O", 0.2664, 0.773, 0.677], ["O", 0.322, 0.5891, 0.7059], ["O", 0.5543, 0.6734, 0.971], ["O", 0.5935, 0.3647, 0.5528], ["O", 0.5542, 0.1132, 0.6269], ["B", 0.6879, 0.4867, 0.6594], ["O", 0.1486, 0.7824, 0.5418], ["O", 0.0292, 0.3269, 0.5719], ["O", 0.9885, 0.4003, 0.7772], ["B", 0.2384, 0.0557, 0.9128], ["O", 0.4695, 0.9908, 0.8233], ["O", 0.1033, 0.576, 0.5065], ["B", 0.0132, 0.6794, 0.7166], ["O", 0.9319, 0.6, 0.8857], ["O", 0.1702, 0.517, 0.904], ["B", 0.4526, 0.1554, 0.6079], ["O", 0.6533, 0.5865, 0.4254], ["O", 0.8753, 0.3663, 0.9844], ["O", 0.4458, 0.7979, 0.5195], ["O", 0.0077, 0.0207, 0.5247], ["B", 0.3064, 0.0418, 0.6499], ["O", 0.0469, 0.9192, 0.7923], ["O", 0.7807, 0.7991, 0.4549], ["O", 0.9739, 0.973, 0.4572], ["O", 0.5068, 0.8014, 0.7783], ["O", 0.3863, 0.4162, 0.7427], ["B", 0.1198, 0.4191, 0.887], ["O", 0.3315, 0.2146, 0.7475]]}, "structure_after_r2scan": {"lattice_angstrom": [[11.106, 0.0, 0.0], [0.0, 11.106, 0.0], [0.0, 0.0, 33.404]], "sites_fractional": [["Si", 0.036, 0.0424, 0.4178], ["Ge", 0.2456, 0.2484, 0.4124], ["Si", 0.0204, 0.5152, 0.4105], ["Ge", 0.217, 0.7432, 0.4127], ["Si", 0.5165, 0.0072, 0.4176], ["Ge", 0.7347, 0.2683, 0.4], ["Si", 0.4975, 0.5981, 0.4357], ["Ge", 0.727, 0.73, 0.4109], ["Si", 0.1228, 0.3743, 0.3716], ["Ge", 0.3853, 0.1233, 0.3753], ["Si", 0.1128, 0.8899, 0.3742], ["Ge", 0.3786, 0.634, 0.3778], ["Si", 0.5891, 0.397, 0.3732], ["Ge", 0.8856, 0.1317, 0.375], ["Si", 0.618, 0.8757, 0.3732], ["Ge", 0.8756, 0.6218, 0.3724], ["Si", 0.0038, 0.2509, 0.3306], ["Ge", 0.2499, 0.0017, 0.333], ["Si", 0.0003, 0.7527, 0.3326], ["Ge", 0.253, 0.5037, 0.3337], ["Si", 0.505, 0.2487, 0.3315], ["Ge", 0.7502, 0.0014, 0.3335], ["Si", 0.4995, 0.7509, 0.3323], ["Ge", 0.7417, 0.4953, 0.332], ["Si", 0.1223, 0.125, 0.2909], ["Ge", 0.3778, 0.375, 0.2909], ["Si", 0.1223, 0.625, 0.2909], ["Ge", 0.3778, 0.875, 0.2909], ["Si", 0.6223, 0.125, 0.2909], ["Ge", 0.8778, 0.375, 0.2909], ["Si", 0.6223, 0.625, 0.2909], ["Ge", 0.8778, 0.875, 0.2909], ["Si", 0.0027, 0.0, 0.2494], ["Ge", 0.2472, 0.25, 0.2494], ["Si", 0.0027, 0.5, 0.2494], ["Ge", 0.2472, 0.75, 0.2494], ["Si", 0.5027, 0.0, 0.2494], ["Ge", 0.7472, 0.25, 0.2494], ["Si", 0.5027, 0.5, 0.2494], ["Ge", 0.7472, 0.75, 0.2494], ["Si", 0.1223, 0.375, 0.2078], ["Ge", 0.3778, 0.125, 0.2078], ["Si", 0.1223, 0.875, 0.2078], ["Ge", 0.3778, 0.625, 0.2078], ["Si", 0.6223, 0.375, 0.2078], ["Ge", 0.8778, 0.125, 0.2078], ["Si", 0.6223, 0.875, 0.2078], ["Ge", 0.8778, 0.625, 0.2078], ["Si", 0.0027, 0.25, 0.1662], ["Ge", 0.2472, 0.0, 0.1662], ["Si", 0.0027, 0.75, 0.1662], ["Ge", 0.2472, 0.5, 0.1662], ["Si", 0.5027, 0.25, 0.1662], ["Ge", 0.7472, 0.0, 0.1662], ["Si", 0.5027, 0.75, 0.1662], ["Ge", 0.7472, 0.5, 0.1662], ["Si", 0.1223, 0.125, 0.1247], ["Ge", 0.3778, 0.375, 0.1247], ["Si", 0.1223, 0.625, 0.1247], ["Ge", 0.3778, 0.875, 0.1247], ["Si", 0.6223, 0.125, 0.1247], ["Ge", 0.8778, 0.375, 0.1247], ["Si", 0.6223, 0.625, 0.1247], ["Ge", 0.8778, 0.875, 0.1247], ["Si", 0.0043, 0.9972, 0.0809], ["Ge", 0.2466, 0.2429, 0.0828], ["Si", 0.0014, 0.5, 0.0854], ["Ge", 0.2432, 0.7532, 0.0843], ["Si", 0.5028, 0.005, 0.0821], ["Ge", 0.7405, 0.2515, 0.0827], ["Si", 0.5055, 0.5016, 0.0846], ["Ge", 0.7506, 0.7486, 0.082], ["Si", 0.1115, 0.3677, 0.0452], ["Ge", 0.3806, 0.1301, 0.0375], ["Si", 0.1225, 0.8653, 0.037], ["Ge", 0.3826, 0.6323, 0.0471], ["Si", 0.6113, 0.3766, 0.0397], ["Ge", 0.8762, 0.1287, 0.0428], ["Si", 0.6221, 0.8752, 0.0416], ["Ge", 0.8885, 0.6232, 0.0411], ["Si", 0.9692, 0.2752, 0.002], ["Ge", 0.2789, 0.9686, 0.9995], ["Si", 0.0454, 0.6984, 0.9976], ["Ge", 0.2498, 0.4972, 0.0142], ["Si", 0.4543, 0.2981, 0.9975], ["Ge", 0.7426, 0.0103, 0.0016], ["Si", 0.4828, 0.765, 0.0032], ["Ge", 0.7668, 0.4821, 0.0033], ["O", 0.137, 0.1392, 0.4319], ["O", 0.982, 0.7221, 0.9548], ["Si", 0.7849, 0.8788, 0.9222], ["B", 0.6932, 0.0782, 0.8864], ["O", 0.4251, 0.6546, 0.7486], ["O", 0.1497, 0.3836, 0.7445], ["O", 0.021, 0.1606, 0.5802], ["O", 0.6517, 0.9383, 0.5987], ["B", 0.2445, 0.1784, 0.535], ["O", 0.6534, 0.1693, 0.5707], ["O", 0.183, 0.0763, 0.7578], ["O", 0.4211, 0.0555, 0.7445], ["O", 0.0522, 0.9536, 0.5838], ["O", 0.5454, 0.4922, 0.8555], ["B", 0.3408, 0.5795, 0.7326], ["O", 0.8782, 0.6684, 0.4803], ["B", 0.7555, 0.0352, 0.7637], ["B", 0.0651, 0.2657, 0.5655], ["O", 0.5127, 0.7059, 0.8612], ["B", 0.5866, 0.6088, 0.8615], ["O", 0.8296, 0.9528, 0.9613], ["O", 0.2028, 0.9922, 0.8228], ["B", 0.4551, 0.8345, 0.4763], ["B", 0.4156, 0.7214, 0.5354], ["B", 0.6702, 0.8839, 0.6352], ["O", 0.6028, 0.5997, 0.683], ["O", 0.918, 0.1523, 0.898], ["O", 0.3092, 0.3309, 0.453], ["B", 0.6553, 0.1832, 0.4648], ["O", 0.1198, 0.6171, 0.4188], ["O", 0.8711, 0.0918, 0.6862], ["O", 0.6578, 0.9911, 0.5303], ["O", 0.3535, 0.3812, 0.8385], ["O", 0.6382, 0.0314, 0.7751], ["B", 0.8119, 0.5649, 0.867], ["B", 0.4438, 0.4375, 0.8472], ["O", 0.1559, 0.1405, 0.9002], ["B", 0.1991, 0.7082, 0.6877], ["O", 0.6241, 0.4568, 0.6307], ["O", 0.9015, 0.8405, 0.8954], ["B", 0.6217, 0.6856, 0.5608], ["O", 0.0598, 0.4429, 0.8429], ["B", 0.3911, 0.7264, 0.8646], ["O", 0.7121, 0.7634, 0.9382], ["O", 0.6293, 0.159, 0.9085], ["O", 0.4572, 0.9427, 0.4563], ["O", 0.2647, 0.0554, 0.6866], ["O", 0.1707, 0.2675, 0.5433], ["O", 0.6338, 0.1092, 0.9795], ["Si", 0.0394, 0.2097, 0.9173], ["O", 0.3871, 0.8567, 0.9827], ["B", 0.5887, 0.7199, 0.678], ["O", 0.7903, 0.502, 0.6719], ["O", 0.4538, 0.4899, 0.4647], ["O", 0.5033, 0.2542, 0.9538], ["Si", 0.6707, 0.4588, 0.5847], ["O", 0.3078, 0.6656, 0.5307], ["O", 0.5372, 0.79, 0.7066], ["O", 0.697, 0.5981, 0.5732], ["O", 0.7338, 0.1427, 0.6358], ["Si", 0.9344, 0.3908, 0.8248], ["Si", 0.329, 0.9667, 0.8453], ["O", 0.6942, 0.9588, 0.8955], ["O", 0.1178, 0.7245, 0.8897], ["Si", 0.0076, 0.3798, 0.7367], ["B", 0.6411, 0.1118, 0.5355], ["Si", 0.1888, 0.7168, 0.5078], ["O", 0.7376, 0.943, 0.663], ["O", 0.3146, 0.1662, 0.6279], ["B", 0.8805, 0.163, 0.7195], ["B", 0.6371, 0.1489, 0.6107], ["O", 0.7992, 0.3903, 0.5819], ["O", 0.0775, 0.7228, 0.6854], ["O", 0.8048, 0.1426, 0.7512], ["B", 0.8406, 0.7845, 0.4815], ["O", 0.7389, 0.2658, 0.4539], ["B", 0.6592, 0.905, 0.5592], ["B", 0.2008, 0.6322, 0.8905], ["O", 0.4749, 0.7292, 0.4563], ["O", 0.401, 0.3488, 0.5154], ["O", 0.974, 0.4689, 0.4543], ["Si", 0.2955, 0.1129, 0.7298], ["B", 0.9001, 0.4159, 0.5607], ["B", 0.8646, 0.1759, 0.8616], ["O", 0.757, 0.1225, 0.8542], ["O", 0.154, 0.6044, 0.9875], ["O", 0.0466, 0.3497, 0.9067], ["O", 0.893, 0.4875, 0.5278], ["O", 0.6245, 0.7727, 0.6425], ["O", 0.222, 0.0216, 0.9537], ["B", 0.8799, 0.5548, 0.6938], ["O", 0.225, 0.7761, 0.4652], ["B", 0.269, 0.3667, 0.7371], ["B", 0.4813, 0.7618, 0.7421], ["O", 0.9947, 0.8232, 0.7402], ["B", 0.2451, 0.8436, 0.6315], ["O", 0.7254, 0.5585, 0.9581], ["O", 0.3223, 0.6457, 0.8853], ["B", 0.1204, 0.8566, 0.5725], ["Si", 0.9636, 0.5577, 0.4932], ["B", 0.1371, 0.0134, 0.7892], ["B", 0.9451, 0.9118, 0.7634], ["B", 0.6645, 0.6651, 0.9558], ["O", 0.6126, 0.1128, 0.4329], ["B", 0.0203, 0.0512, 0.5615], ["O", 0.8895, 0.8657, 0.5081], ["O", 0.4996, 0.6666, 0.5591], ["O", 0.9662, 0.25, 0.7201], ["O", 0.3039, 0.0886, 0.5278], ["O", 0.9172, 0.2496, 0.8342], ["B", 0.5914, 0.1694, 0.947], ["Si", 0.501, 0.9883, 0.778], ["B", 0.4649, 0.349, 0.5504], ["O", 0.9741, 0.4849, 0.7054], ["B", 0.9539, 0.9626, 0.4959], ["O", 0.8786, 0.6752, 0.7035], ["B", 0.7795, 0.0601, 0.6614], ["O", 0.6733, 0.7896, 0.5478], ["Si", 0.9793, 0.7214, 0.9063], ["O", 0.3398, 0.8224, 0.8473], ["O", 0.4124, 0.2883, 0.5815], ["O", 0.7056, 0.6278, 0.8684], ["B", 0.3891, 0.3902, 0.477], ["O", 0.8235, 0.932, 0.7637], ["O", 0.3486, 0.3947, 0.9869], ["O", 0.0308, 0.2011, 0.9656], ["O", 0.1785, 0.7921, 0.6017], ["O", 0.6142, 0.1785, 0.5026], ["O", 0.8214, 0.4653, 0.8436], ["O", 0.29, 0.9566, 0.6248], ["O", 0.3251, 0.0166, 0.8907], ["O", 0.2739, 0.7781, 0.6649], ["O", 0.2435, 0.621, 0.7119], ["O", 0.5502, 0.6745, 0.972], ["O", 0.5716, 0.4073, 0.5541], ["O", 0.5237, 0.1561, 0.6263], ["B", 0.6732, 0.5209, 0.6618], ["O", 0.1281, 0.8249, 0.5335], ["O", 0.0103, 0.372, 0.5716], ["O", 0.9363, 0.4115, 0.7774], ["B", 0.2361, 0.0586, 0.9153], ["O", 0.4453, 0.0201, 0.8218], ["O", 0.0951, 0.6053, 0.5062], ["B", 0.9823, 0.7405, 0.7104], ["O", 0.9101, 0.6051, 0.8881], ["O", 0.1655, 0.5184, 0.8995], ["B", 0.4192, 0.2043, 0.6109], ["O", 0.6421, 0.6, 0.428], ["O", 0.8686, 0.3684, 0.9847], ["O", 0.4384, 0.8301, 0.5166], ["O", 0.9893, 0.0502, 0.522], ["B", 0.2922, 0.0594, 0.6472], ["O", 0.019, 0.9767, 0.7879], ["O", 0.7574, 0.8212, 0.4544], ["O", 0.9768, 0.9753, 0.4559], ["O", 0.4847, 0.8439, 0.7721], ["O", 0.3506, 0.459, 0.7394], ["B", 0.0919, 0.4367, 0.8824], ["O", 0.313, 0.2562, 0.7274]]}, "definitions": "The barrier for holes is the channel's valence edge less the insulator's, and that for electrons is the insulator's conduction edge less the channel's. By our own rule, the glass's valence edge passes over one filled level for every 20 anions, which in oxides usually puts it 0.2 to 0.7 eV under the highest, and with nitrogen can put it further. Its conduction edge passes over up to as many empty levels that are spread over fewer than ten atoms.", "run_times": ["r²SCAN and HSE06 on the channel's crystal in our DFT code (8 atoms): 40 s on 16 vCPUs (AMD EPYC).", "melt, quench and vibrations of the glass with PET-MAD, 6 runs (130 atoms): 3,027 to 3,882 s each on 4 vCPUs (AMD EPYC).", "r²SCAN relaxation of the glass in our DFT code, 6 runs (130 atoms): 197 to 810 s each on 16 vCPUs (AMD EPYC, Intel Xeon).", "levels of the glass in our DFT code, once with HSE06 and twice with dielectric-dependent PBE0, 6 runs (130 atoms): 247 to 446 s each on 16 vCPUs (AMD EPYC).", "melt and quench of the insulator on the channel with PET-MAD, 10 runs (247 atoms): 593 to 1,406 s each on 16 vCPUs (AMD EPYC, Intel Xeon).", "r²SCAN relaxation of the stack in our DFT code, 10 runs (247 atoms): 156 to 352 s each on 16 vCPUs (AMD EPYC, Intel Xeon)."]}